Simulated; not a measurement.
{"formula": "C14H15NO7", "space_group": "P2_1", "property": "relaxed structure and formation energy", "method": {"name": "r²SCAN+rVV10", "program": "dft", "known_error": "On molecular and organic crystals with hydrogen in our tests, none with a Hubbard U, it put 14 formation energies 0.1 eV per atom below their measured enthalpies, and made volumes 5% too small, on average. Its competing phases and elements may have used any of our builds. Put on one zero, their energies agreed within 0.13 meV per atom in nine of ten, but about one magnetic run in fifty ended in another state."}, "notes": ["DFT took every step of the relaxation. No distortion of lower symmetry was looked for, except any that an order of spins or orbitals brings, so the crystal may be unstable against one.", "The hull is built from a list of measured and predicted phases of these elements, in the same method. Most of those were relaxed by a learned potential and then loosely by DFT, which in a few left the potential's cell as it was.", "The formation energy leaves out zero-point energy, which matters with so much hydrogen.", "The cohesive energy is relative to free atoms, and not to free molecules.", "An organic compound can lie far above the hull and still keep, since its bonds change only over high barriers.", "The groups are judged by their atoms' distances, and leave out bonds to metals.", "A label such as C1 counts that element's sites, in the structure's order.", "The formation energy is relative to graphite, H₂ molecules, O₂ molecules and N₂ molecules.", "Our list of phases has no other structure of this formula, so none was compared.", "In a crystal of molecules, the gap in r²SCAN+rVV10 was typically 35 to 45% narrower than by G₀W₀ in our tests."], "values": {"formation_energy_eV_per_atom": -0.354, "energy_above_hull_meV_per_atom": 275, "cohesive_energy_eV_per_atom": 4.89, "band_gap_eV": 2.88, "gap_is_direct": true, "least_direct_gap_eV": 2.88, "density_g_per_cm3": 1.63, "volume_Å3_per_atom": 8.5, "magnetic_order": "none", "covalent_groups_of_non_metals_per_formula_unit": {"C14H15NO7": 1}, "dimensions_of_bonding": 0, "is_polar": true, "nearest_neighbours_Å": {"H–O": 0.97, "C–H": 1.08, "C–N": 1.29, "C–O": 1.35, "C–C": 1.37}, "neighbours": {"C1, C2 and C5": "1 H at 1.08 Å and 2 C at 1.37 to 1.41 Å (C–C–C 116 to 122°)", "C3": "2 H at 1.09 and 1.10 Å (108° apart), 1 O at 1.42 Å and 1 C at 1.51 Å (O–C–C 111°)", "C4": "3 C (1 at 1.40, 1 at 1.41 and 1 at 1.45 Å)", "C6 and C9": "1 O at 1.35 to 1.36 Å and 2 C at 1.37 to 1.39 Å", "C7, C10, C11 and C14": "1 H at 1.09 to 1.10 Å, 1 O at 1.41 to 1.46 Å and 2 C at 1.51 to 1.54 Å", "C8": "1 N at 1.29 Å, 1 O at 1.35 Å and 1 C at 1.45 Å", "C12": "1 H at 1.10 Å, 1 O at 1.43 Å, 1 N at 1.44 Å and 1 C at 1.54 Å", "C13": "2 H at 1.09 Å (113° apart) and 2 O at 1.44 Å (O–C–O 107°)", "H1, H3, H4, H5, H6, H7, H8, H9, H10, H12, H14 and H15": "1 C at 1.08 to 1.10 Å", "H2 and H13": "1 O at 0.97 to 0.98 Å, facing 1 O at 1.79 to 1.80 Å (O–H···O 157 to 162°)", "H11": "1 O at 0.99 Å, facing 1 N at 1.78 Å (O–H···N 164°)", "O1, O2 and O3": "1 H at 0.97 to 0.99 Å and 1 C at 1.41 to 1.42 Å", "O4, O5, O6 and O7": "2 C at 1.35 to 1.46 Å (106 to 115° apart)", "N": "2 C at 1.29 and 1.44 Å (108° apart)"}, "lowest_mixture_of_other_formulas": [{"formula": "H2O", "space_group": "R-3", "share_of_atoms": 0.405, "formation_energy_eV_per_atom": -1.067, "structure_is_from": "the Materials Project"}, {"formula": "C", "share_of_atoms": 0.365}, {"formula": "(NH4)2CO3·H2O", "space_group": "Pnma", "share_of_atoms": 0.23, "formation_energy_eV_per_atom": -0.855, "structure_is_from": "OQMD"}], "energy_above_that_mixture_meV_per_atom": 275}, "structure": {"cell": {"a": 4.679, "b": 12.452, "c": 10.842, "beta": 95.41}, "sites": [["C", "2a", 0.0225, 0, 0.0715], ["C", "2a", 0.0201, 0.6889, 0.8696], ["C", "2a", 0.0657, 0.605, 0.3261], ["C", "2a", 0.1137, 0.0874, 0.1462], ["C", "2a", 0.2061, 0.509, 0.0205], ["C", "2a", 0.2419, 0.6962, 0.9609], ["C", "2a", 0.2854, 0.4292, 0.4024], ["C", "2a", 0.3425, 0.0744, 0.2451], ["C", "2a", 0.3346, 0.6085, 0.0339], ["C", "2a", 0.3395, 0.5477, 0.3725], ["C", "2a", 0.3322, 0.4823, 0.6304], ["C", "2a", 0.3598, 0.5992, 0.5877], ["C", "2a", 0.4108, 0.2519, 0.898], ["C", "2a", 0.4014, 0.3993, 0.535], ["H", "2a", 0.0485, 0.257, 0.1879], ["H", "2a", -0.0089, 0.7576, 0.3358], ["H", "2a", 0.0297, 0.061, 0.7552], ["H", "2a", 0.0873, 0.1025, 0.6038], ["H", "2a", 0.0524, 0.413, 0.3936], ["H", "2a", 0.1345, 0.9243, 0.0845], ["H", "2a", 0.1227, 0.4657, 0.6632], ["H", "2a", 0.1541, 0.6421, 0.5777], ["H", "2a", 0.1885, 0.2713, 0.9099], ["H", "2a", 0.2805, 0.4419, 0.0787], ["H", "2a", 0.3988, 0.2905, 0.3258], ["H", "2a", 0.3642, 0.893, 0.4628], ["H", "2a", 0.4122, 0.2394, 0.5568], ["H", "2a", 0.4876, 0.5496, 0.3009], ["H", "2a", 0.4878, 0.2894, 0.8164], ["O", "2a", 0.124, 0.7131, 0.2944], ["O", "2a", 0.2836, 0.2997, 0.569], ["O", "2a", 0.4216, 0.3687, 0.3145], ["O", "2a", 0.4092, 0.7831, 0.993], ["O", "2a", 0.4375, 0.1372, 0.8871], ["O", "2a", 0.456, 0.9751, 0.2626], ["O", "2a", 0.5079, 0.1037, 0.5255], ["N", "2a", 0.4402, 0.1486, 0.3204]], "relaxed_in": "r²SCAN+rVV10", "before_relaxation": {"source": "a measured one from the Crystallography Open Database", "space_group": "P2_1", "cell": {"a": 4.766, "b": 12.679, "c": 11.017, "beta": 95.8}, "sites": [["C", "2a", 0.0191, 0, 0.0642], ["C", "2a", 0.0389, 0.6824, 0.8722], ["C", "2a", 0.071, 0.6052, 0.3428], ["C", "2a", 0.0993, 0.0841, 0.1412], ["C", "2a", 0.2035, 0.5086, 0.0284], ["C", "2a", 0.2542, 0.6898, 0.9642], ["C", "2a", 0.2782, 0.4294, 0.4153], ["C", "2a", 0.3253, 0.0724, 0.2411], ["C", "2a", 0.336, 0.6047, 0.04], ["C", "2a", 0.3384, 0.545, 0.3832], ["C", "2a", 0.3469, 0.4833, 0.6378], ["C", "2a", 0.3825, 0.5973, 0.5935], ["C", "2a", 0.4101, 0.2455, 0.8942], ["C", "2a", 0.4148, 0.4016, 0.5433], ["H", "2a", 0.0143, 0.2404, 0.1797], ["H", "2a", 0.0152, 0.7519, 0.3456], ["H", "2a", 0.0238, 0.073, 0.7324], ["H", "2a", 0.0596, 0.1016, 0.5929], ["H", "2a", 0.0698, 0.4181, 0.4115], ["H", "2a", 0.118, 0.9351, 0.0747], ["H", "2a", 0.1521, 0.4722, 0.6617], ["H", "2a", 0.1999, 0.6367, 0.5875], ["H", "2a", 0.2096, 0.2638, 0.8989], ["H", "2a", 0.2599, 0.451, 0.0804], ["H", "2a", 0.3669, 0.3028, 0.3412], ["H", "2a", 0.376, 0.8983, 0.4585], ["H", "2a", 0.4506, 0.2579, 0.5812], ["H", "2a", 0.4534, 0.5435, 0.3122], ["H", "2a", 0.4772, 0.2834, 0.824], ["O", "2a", 0.138, 0.7124, 0.3201], ["O", "2a", 0.3175, 0.3015, 0.5783], ["O", "2a", 0.3897, 0.3669, 0.3255], ["O", "2a", 0.4241, 0.7748, 0.9949], ["O", "2a", 0.4402, 0.1338, 0.8794], ["O", "2a", 0.446, 0.9756, 0.2556], ["O", "2a", 0.4954, 0.0984, 0.5191], ["N", "2a", 0.4098, 0.1447, 0.3174]]}}, "measured": ["Measured at 100 K: a = 4.766 Å, b = 12.679 Å, c = 11.017 Å and β = 95.80° (Dong et al., Organic & biomolecular chemistry, 2021; COD 7157850). The relaxed volume is 5.0% smaller. In the measured cell, the relaxed fractional coordinates put every atom but H within 0.29 Å of its measured place, and every H within 0.41 Å. A measured place of H is often rough, above all where it was found with X-rays, which hardly see H and put it too near the atom that it is bonded to."], "notes_on_the_results": {"notes": ["Its volume ends 5% smaller than in the measured structure from which it began. The calculation leaves out thermal and zero-point expansion.", "The strongest bonds, judged by their lengths, form separate C₁₄H₁₅O₇N groups, and the shortest contact between those is H–N at 1.78 Å. Between atoms other than H it is O–O at 2.72 Å.", "Started from a learned potential's guess instead, DFT ends with 32 of the 74 atoms over 0.15 Å from the places that are given, by up to 0.59 Å for H. That is 6 meV higher for all 74 atoms together.", "No moments survive from a start with parallel spins.", "The band gap is direct, at the zone-boundary point k = (0.5, 0, −0.5). The conduction bands are as low at the zone-boundary point k = (0.5, 0, 0), to within 0.01 eV. Here k is in the reciprocal axes of the conventional cell."]}, "run_times": {"relaxation_and_ground_state": ["The learned potential PET-MAD, first guess at the structure, which DFT may not use (74 atoms): 57 s on 4 vCPUs (AMD EPYC).", "r²SCAN+rVV10 single point, 2 runs (74 atoms, 20 k-points, spin-polarised): 16 to 39 s each on 16 vCPUs.", "r²SCAN+rVV10 relaxation, 5 runs (74 atoms): from 24 s (72 k-points, 2 steps) to 1.7 min (20 k-points, 13 steps) on 16 vCPUs, summing to 5.3 min.", "r²SCAN+rVV10 single point with band energies, 2 runs (74 atoms, 20 k-points): 59 s (bands at 58 k-points) and 59 s (bands at 43 k-points) on 16 vCPUs (Intel Xeon).", "Together these used 2.3 vCPU-hours."]}}